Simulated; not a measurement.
{"formula": "LaY6In", "space_group": "P4/mmm", "property": "plasma frequency and Fermi velocity", "method": {"name": "r²SCAN", "program": "The DFT code and BoltzTraP2 26.3.1", "known_error": "In our tests on 28 metals, its plasma frequencies missed the measured ones by 13% in the median and were mostly too high, most of all in the magnets Fe and FeSn, at 1.7 and 2.6 times the measured."}, "notes": ["BoltzTraP2 interpolated the bands from 90 irreducible k-points. The sums over the Fermi surface are at 300 K, without spin–orbit coupling. The plasma frequency is Drude's, unscreened. All electrons are taken to have one mean free path λ, which isn't calculated. Correlations that make electrons heavier are left out.", "These are the figures of the magnetic order that is given, and can change much with that order.", "The remaining notes are on the crystal's structure and ground state.", "r²SCAN can give a metal moments that are too large, or that the real one lacks, and can choose the wrong order."], "caution": "The crystal's structure or ground state is in some doubt; see the notes after the results.", "values": {"plasma_frequency_eV": 2.13, "rms_fermi_velocity_1e5_m_per_s": 2.86, "resistivity_times_mean_free_path_1e-16_ohm_m2": 32.9, "lowest_plasma_frequency_eV": 2.01, "highest_plasma_frequency_eV": 2.18, "resistivity_times_mean_free_path_along_best_axis_1e-16_ohm_m2": 31.1, "resistivity_times_mean_free_path_along_worst_axis_1e-16_ohm_m2": 37.2, "spin_polarisation_of_current_percent": 8}, "structure": {"cell": {"a": 5.048, "c": 9.992}, "sites": [["La", "1a", 0, 0, 0], ["Y", "1c", 0.5, 0.5, 0], ["Y", "1d", 0.5, 0.5, 0.5], ["Y", "4i", 0, 0.5, 0.2602], ["In", "1b", 0, 0, 0.5]], "relaxed_in": "r²SCAN", "starting_structure": "a calculated one from the Alexandria database"}, "ground_state": {"method": "r²SCAN", "program": "dft", "energy_above_hull_meV_per_atom": 81, "magnetic_order": "ferrimagnetic", "kind_of_order_is_decided_in_this_method": false}, "notes_on_the_results": {"notes": ["The plasma frequency is 2.18 eV in the ab plane and 2.01 along c, with a root mean square of 2.13.", "The resistivity times λ is 31.1 × 10⁻¹⁶ Ω m² in the ab plane and 37.2 along c, with a harmonic mean of 32.9.", "The mean plasma frequency is 1.56 eV for the majority spin and 1.44 eV for the minority spin, which add in squares. In these sums the two spins have 0.49 and 0.18 states per eV and atom, with root-mean-square velocities of 2.46 and 3.71 × 10⁵ m/s. With one relaxation time, the current's spin polarisation is 8%, in favour of the majority spin.", "The remaining notes are on the crystal's structure and ground state.", "The magnetic order is undecided, since the lowest states are too close to rank with confidence.", "In its magnetic order, a distortion shifts atoms by up to 0.04 Å, which is averaged out in the structure that is given."]}, "run_times": {"this_property": ["r²SCAN single point with band energies, 3 runs (8 atoms, 400 k-points, spin-polarised): from 27 s (bands at 40 k-points) to 50 s (bands at 320 k-points) on 16 vCPUs (AMD EPYC), summing to 1.7 min.", "BoltzTraP2, band interpolation and Boltzmann transport, 2 runs (8 atoms, 14 bands): 5 s (40 irreducible k-points) and 5 s (90 irreducible k-points) on 4 vCPUs (AMD EPYC).", "Together these used 28 vCPU-minutes."]}}